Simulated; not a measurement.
{"material": "Pd5HgP", "space_group": "P4/mmm (123)", "method": "Plane-wave PAW DFT in our DFT code, on a perfect, fully ordered crystal, which may really be disordered, or stable only at another pressure or temperature. The main method, r²SCAN, relaxed it at 0 K within its space group, and searched its primitive cell for a lower electronic or magnetic state. Its Fermi surface is in r²SCAN, PBEsol, LAK (the meta-GGA of Lebeda, Aschebrock and Kümmel), HSE06 and r²SCAN with spin–orbit coupling, all from that structure and any moments, with no further search. Spin–orbit coupling is left out unless it's named. The interpolated bands were cut into sheets at a row of energies, for a thermal mean at 295 K, and Chambers's formula was summed over the electrons' semiclassical orbits on them, without magnetic breakdown. Except in any section on phonons, the scattering isn't calculated. Every state is assumed to have either the same mean free path λ or the same relaxation time, whose size then cancels from the weak-field Hall coefficient.", "definitions": "The Hall tensor R is that of E = (R B) × J, and is negative for electrons. Its mean is a third of its trace. The Hall density is 1/|eR|, from that mean, and counts the carriers only for a single round pocket. ρλ is the resistivity times an equal path, and its mean is that of the mean conductivity. The Hall mobility is the size of the mean R over the mean resistivity, so in an anisotropic metal it mixes directions. It's left out where the anisotropy is extreme, or puts it above the mobility for every choice of axes. The ballistic conductance is per area of the named plane. x lies along a, y in the plane of a and b, and z at right angles to both.", "tests": "Our tests, as shares of a Hall tensor's largest component (or of 0.5e-10 m³/C, if that is more), for assumed scattering: in the main method, finer meshes and sheets moved about 4,000 metals' tensors at 0 K by a median 0.3%, about one in 100 by over 10%, and the worst by 56%. Our own sum over the triangles stands in for the orbits where the usual sheets failed, where ρλ differs over tenfold between directions, or where the tensors at 0 and 295 K lie very far apart. In PBEsol, VASP with BoltzTraP2 repeated 131 cells of up to 8 atoms within a median 2.5% for equal paths and 5% for equal times, though a tenth were over about 20% off, and the worst 73%. The finer settings moved the mean transverse magnetoresistance at 100 T nm by a median 0.3% of itself and up to 20%, where it's over 0.001%. HSE06's k-mesh is twice as coarse as the others', and neither it nor the phonons' meshes were tested.", "lab_check": "Our Hall coefficients missed their lab check, which was fixed beforehand for equal paths. In 15 nonmagnetic compounds at room temperature, two of them silicides and none an aluminide, the main method's differed from the measured ones by a median 59%, with one sign wrong, and 5 of 14 elements' signs were wrong too. For equal times the compounds' differed by 57%, with no sign wrong. With the phonons' own scattering they differed by 39%, with no sign wrong, in the 14 that gave a value. Most of the measurements are of films or were read off figures, and three doubtful ones were left out. Other studies of three of our worst misses, which we looked for only afterwards, differ from those used by up to tenfold and lie nearer to ours, so these figures may overstate our errors up to twofold.", "series": ["Crystals in P4/mmm with 1 P, 1+4 Pd and 1 X in the primitive cell: Hall coefficients", "Crystals in P4/mmm with 1 Hg, 1+4 Pd and 1 X in the primitive cell: Hall coefficients"], "doubts": ["Some of these results are doubtful; see the notes after them."], "with_the_phonons'_scattering": "Its phonons weren't calculated, so its stability is unchecked too.", "Hall_coefficient_at_295_K_for_assumed_scattering_1e-10_m3_C": {"r²SCAN": {"equal_mean_free_paths": {"field along a": 1.59, "field along c": 1.1, "mean": 1.43}, "equal_relaxation_times": {"field along a": 0.352, "field along c": -1.57, "mean": -0.29}}, "PBEsol": {"equal_mean_free_paths": {"field along a": 1.26, "field along c": 0.87, "mean": 1.13}, "equal_relaxation_times": {"field along a": 0.136, "field along c": -1.85, "mean": -0.527}}, "LAK": {"equal_mean_free_paths": {"field along a": 1.84, "field along c": 1.67, "mean": 1.78}, "equal_relaxation_times": {"field along a": 0.46, "field along c": -0.91, "mean": 0.003}}, "HSE06": {"equal_mean_free_paths": {"field along a": 2.64, "field along c": 1.03, "mean": 2.1}, "equal_relaxation_times": {"field along a": 0.685, "field along c": -1.62, "mean": -0.083}}, "r²SCAN with spin–orbit coupling": {"equal_mean_free_paths": {"field along a": 1.53, "field along c": 0.783, "mean": 1.28}, "equal_relaxation_times": {"field along a": 0.331, "field along c": -1.83, "mean": -0.389}}}, "its_mean_for_equal_paths": {"sign": "All 5 methods with a value have it positive, though they share that assumption.", "range_across_methods_1e-10_m3_C": 0.97, "as_percent_of_their_mean_size": 63.0, "equal_times_give_the_opposite_sign_in": ["r²SCAN", "PBEsol", "HSE06", "r²SCAN with spin–orbit coupling"]}, "from_that_mean": {"LAK": {"sign": "as of holes", "Hall_density_1e22_per_cm3": 3.5, "Hall_density_per_atom": 0.548, "Hall_mobility_for_each_nm_of_path_cm2_V_s": 1.27}}, "by_band_in_r²SCAN_for_equal_paths": {"about": "The bands near the Fermi level, upwards in energy, but for those with next to no part. Two that a screw axis sticks together on a face of the zone count as one.", "bands": [{"percent_of_the_conductivity": 21.6, "part_of_the_mean_Hall_coefficient_1e-10_m3_C": 2.04}, {"percent_of_the_conductivity": 73.2, "part_of_the_mean_Hall_coefficient_1e-10_m3_C": 0.098}, {"percent_of_the_conductivity": 5.2, "part_of_the_mean_Hall_coefficient_1e-10_m3_C": -0.713}]}, "magnetoresistance": {"about": "The rise of the resistivity in a field, in % and to no finer than 0.001, for equal paths. It depends only on the field times the path. A mean is over fields and currents along x, y and z. These values have no lab check.", "transverse_mean": {"r²SCAN": {"100 T nm": 1.4, "1000 T nm": 43.0}, "PBEsol": {"100 T nm": 1.4, "1000 T nm": 43.0}, "LAK": {"100 T nm": 1.4, "1000 T nm": 43.0}, "HSE06": {"100 T nm": 1.5, "1000 T nm": 43.0}, "r²SCAN with spin–orbit coupling": {"100 T nm": 1.3, "1000 T nm": 42.0}}, "longitudinal_mean": {"r²SCAN": {"100 T nm": 0.71, "1000 T nm": 18.0}, "PBEsol": {"100 T nm": 0.68, "1000 T nm": 18.0}, "LAK": {"100 T nm": 0.71, "1000 T nm": 17.0}, "HSE06": {"100 T nm": 0.7, "1000 T nm": 16.0}, "r²SCAN with spin–orbit coupling": {"100 T nm": 0.64, "1000 T nm": 18.0}}, "in_r²SCAN_at_100_T_nm": {"field along x": {"current along x": 0.8, "current along y": 2.2, "current along z": 1.2}, "field along y": {"current along x": 2.2, "current along y": 0.8, "current along z": 1.2}, "field along z": {"current along x": 0.94, "current along y": 0.94, "current along z": 0.54}}}, "Fermi_surface": {"r²SCAN": {"rho_lambda_1e-16_ohm_m2": {"along a": 14.5, "along c": 12.9, "mean": 13.9}, "mean_speed_1e5_m_s": 6.62, "ballistic_conductance_1e15_S_m2": {"(001)": 0.559, "(100)": 0.5, "(110)": 0.54, "(101)": 0.532, "(111)": 0.541}}, "PBEsol": {"rho_lambda_1e-16_ohm_m2": {"along a": 14.6, "along c": 12.7, "mean": 13.9}, "mean_speed_1e5_m_s": 6.2, "ballistic_conductance_1e15_S_m2": {"(001)": 0.57, "(100)": 0.502, "(110)": 0.541, "(101)": 0.535, "(111)": 0.54}}, "LAK": {"rho_lambda_1e-16_ohm_m2": {"along a": 14.5, "along c": 13.3, "mean": 14.1}, "mean_speed_1e5_m_s": 6.73, "ballistic_conductance_1e15_S_m2": {"(001)": 0.542, "(100)": 0.496, "(110)": 0.539, "(101)": 0.528, "(111)": 0.54}}, "HSE06": {"rho_lambda_1e-16_ohm_m2": {"along a": 15.0, "along c": 13.6, "mean": 14.5}, "mean_speed_1e5_m_s": 7.84, "ballistic_conductance_1e15_S_m2": {"(001)": 0.527, "(100)": 0.479, "(110)": 0.52, "(101)": 0.513, "(111)": 0.524}}, "r²SCAN with spin–orbit coupling": {"rho_lambda_1e-16_ohm_m2": {"along a": 14.7, "along c": 12.9, "mean": 14.0}, "mean_speed_1e5_m_s": 6.51, "ballistic_conductance_1e15_S_m2": {"(001)": 0.559, "(100)": 0.496, "(110)": 0.537, "(101)": 0.53, "(111)": 0.537}}}, "at_0_K": {"Hall_coefficient_1e-10_m3_C": {"r²SCAN": {"equal_mean_free_paths": {"field along a": 1.44, "field along c": 1.15, "mean": 1.34}, "equal_relaxation_times": {"field along a": 0.337, "field along c": -1.54, "mean": -0.287}}}, "largest_change_of_a_component_with_finer_meshes_and_sheets_in_r²SCAN": {"equal_mean_free_paths": {"1e-10_m3_C": 0.001, "percent_of_the_largest_component": 0.0}, "equal_relaxation_times": {"1e-10_m3_C": 0.001, "percent_of_the_largest_component": 0.1}}}, "copper_calculated_likewise": {"Hall_coefficient_at_295_K_1e-10_m3_C": {"with_the_phonons'_scattering": {"r²SCAN": -0.399, "PBEsol": -0.389, "RPBE": -0.477}, "equal_mean_free_paths": {"r²SCAN": -0.357, "PBEsol": -0.358, "LAK": -0.35, "HSE06": -0.375}, "equal_relaxation_times": {"r²SCAN": -0.452, "PBEsol": -0.453, "LAK": -0.444, "HSE06": -0.472}}, "transverse_magnetoresistance_at_100_T_nm_percent": {"r²SCAN": 0.027, "PBEsol": 0.027, "LAK": 0.027, "HSE06": 0.028}}, "structure_in_r²SCAN": {"conventional_cell": {"lengths_A": [3.9465, 3.9465, 7.0383], "angles_deg": [90.0, 90.0, 90.0]}, "primitive_vectors_A": [[3.9465, 0.0, 0.0], [0.0, 3.9465, 0.0], [0.0, 0.0, 7.0383]], "fractional_sites": [["Pd", 0.0, 0.0, 0.0], ["Pd", 0.0, 0.5, 0.3028], ["Pd", 0.5, 0.0, 0.3028], ["Pd", 0.0, 0.5, 0.6972], ["Pd", 0.5, 0.0, 0.6972], ["Hg", 0.5, 0.5, 0.0], ["P", 0.0, 0.0, 0.5]]}, "notes_on_the_results": {"doubts": ["The mean Hall coefficient's sign depends on the scattering: r²SCAN's for equal paths is the opposite of that for equal times, and so may be wrong."]}, "run_times": ["r²SCAN relaxation of the crystal, with a search for lower electronic states, in our DFT code (7 atoms): 79 s on 32 vCPUs (AMD EPYC 9755).", "r²SCAN Fermi sheets at 295 K, with their orbits in a magnetic field, in our DFT code (7 atoms): 408 s on 16 vCPUs (Intel Xeon).", "r²SCAN Fermi sheets at 0 K, with their orbits in a magnetic field, in our DFT code, 2 runs (7 atoms): 30 to 88 s each on 16 vCPUs (Intel Xeon).", "PBEsol Fermi sheets at 295 K, with their orbits in a magnetic field, in our DFT code (7 atoms): 106 s on 16 vCPUs (Intel Xeon).", "LAK Fermi sheets at 295 K, with their orbits in a magnetic field, in our DFT code (7 atoms): 169 s on 16 vCPUs (AMD EPYC).", "HSE06 Fermi sheets at 295 K, with their orbits in a magnetic field, in our DFT code (7 atoms): 186 s on 16 vCPUs (AMD EPYC).", "r²SCAN with spin–orbit coupling Fermi sheets at 295 K, with their orbits in a magnetic field, in our DFT code (7 atoms): 189 s on 16 vCPUs (AMD EPYC 9755)."]}